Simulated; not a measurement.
{"formula": "Ba2In2O5", "space_group": "Ima2", "property": "spin–orbit splittings at the band edges", "method": {"name": "r²SCAN with spin–orbit coupling", "program": "dft", "known_error": "In our tests on 11 semiconductors with no atom heavier than tellurium, r²SCAN's split-off energies were typically 5% under the measured ones (in Carrier and Wei, arXiv:cond-mat/0403409), while its gaps are usually too narrow, and its spin splittings have had only one test against measurement (Sakano et al., arXiv:1205.3005)."}, "notes": ["The bands, and so the gap, were made self-consistent with spin–orbit coupling, with no atom moved.", "Coordinates of k are in the reciprocal axes of the conventional cell.", "The remaining notes are on the crystal's structure and ground state.", "The gap of an oxide of Zn, Cd, In or tetravalent Sn in r²SCAN is often half the real one."], "caution": "The crystal's structure or ground state is in some doubt; see the notes after the results.", "structure": {"cell": {"a": 16.709, "b": 6.135, "c": 5.983}, "sites": [["Ba", "8c", 0.1089, 0.0152, 0], ["In", "4a", 0, 0, 0.4952], ["In", "4b", 0.25, 0.5632, 0.0263], ["O", "4b", 0.25, 0.6332, 0.3686], ["O", "8c", 0.008, 0.7459, 0.2488], ["O", "8c", 0.1371, 0.0537, 0.4741]], "relaxed_in": "r²SCAN", "starting_structure": "a calculated one from the Materials Project"}, "values": {"r²SCAN_gap_without_the_coupling_eV": 1.4, "r²SCAN_gap_with_the_coupling_eV": 1.4, "valence_top_at": "near k = (0.77, 0, 0)", "conduction_bottom_at": "Γ", "valence_spin_splitting_meV": 0, "valence_spin_splitting_coefficient_α_eV_Å": "under 0.05", "conduction_spin_splitting_meV": 0, "conduction_spin_splitting_coefficient_α_eV_Å": "under 0.05"}, "measured": ["Measured: optical gap 2.94 eV (at an unstated temperature, by diffuse reflectance spectroscopy, on a polycrystal)."], "ground_state": {"method": "r²SCAN", "program": "dft", "energy_above_hull_meV_per_atom": 1, "magnetic_order": "none"}, "notes_on_the_results": {"notes": ["Without the coupling, neither edge is a threefold level that lies clear of the other bands, so no split-off energy is given.", "Spins at the valence edge: the band's two branches lie within 1 meV of each other. Near the zone-boundary point k = (1, 0, 0) they have no splitting that is linear in k, or one with a coefficient under 0.05 eV Å.", "Spins at the conduction edge: the band's two branches lie within 1 meV of each other. Near Γ they have no splitting that is linear in k, or one with a coefficient under 0.05 eV Å.", "The remaining notes are on the crystal's structure and ground state.", "Learned potentials relaxed some other structures of this formula and put them higher, and DFT didn't calculate them, so one may still be lower."]}, "run_times": {"this_property": ["r²SCAN+SOC single point with band energies (18 atoms, 32 k-points, with a search for the band edges): 5.1 min on 16 vCPUs (AMD EPYC)."]}}